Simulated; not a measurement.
{"formula": "Rb2Tl2CdF6", "space_group": "C2/m", "property": "orbital make-up of the electronic states", "method": {"name": "r²SCAN, with Löwdin's projections of the states", "program": "our DFT code", "known_error": "In our tests on 61 crystals, our DFT code and VASP agreed within 0.05 eV on a centre and 1 point on a share nine times in ten, but another choice of orbitals often changes a share by 10 to 60% of itself, and typically moves a centre by 0.1 eV, or by 0.3 for an early metal's d and 0.7 for a metal's p."}, "notes": ["Our DFT code projects the states on free atoms' orbitals, made orthogonal by Löwdin's method, and our own script averages over energy, so counts and shares are approximate.", "A shell's centre is the mean energy of the middle 80% of its filled states, over all its element's atoms, and its marks are the means around their 10% and 90% points. Its count includes its share of the bonds, so a formally empty shell has one too.", "What a shell has below the lowest energy that is counted, as in the 2s bands of N, O and F, is left out, so its count can be short.", "In our tests against measurement (in arXiv:1505.05245 and arXiv:2007.11150), r²SCAN put the d states of Zn and Cd 1.6 to 3.2 eV too high.", "Energies are from the valence-band top, and states are counted down to −12 eV, or −17 for Rb 4p, Tl 6s and Cd 4d. A shell may have gaps between its marks, so its centre is a mean and needn't be a level. Weight in a distant band can pull a mark far out, and the centre too.", "The shares of the highest filled and the lowest empty state are means over any states that are degenerate with them. Those within 0.3 eV can differ, since a flatter band nearby can outweigh that state.", "The rest of the states lies in shells that aren't named, such as most elements' outer s, or in no orbital, as between the atoms. At the lowest empty state it is so large that the named shells are a poor description. Most metals' empty p shells aren't projected on, so their neighbours' counts and shares take in part of that weight.", "These states are calculated without spin–orbit coupling, which would split Rb 4p and Tl 6p.", "The remaining notes are on the crystal's structure and ground state.", "Without spin–orbit coupling, the gap in r²SCAN of a halide of Tl or Pb is typically about 10% too narrow.", "With spin–orbit coupling a gap in r²SCAN is usually too narrow, so it needn't be nearer the real one than the gap without."], "values": {"filled_shells": {"Rb 4p": {"electrons_per_atom": 6.0, "centre_eV": -8.59, "lower_mark_eV": -8.9, "upper_mark_eV": -8.3}, "Tl 6s": {"electrons_per_atom": 1.8, "centre_eV": -2.47, "lower_mark_eV": -4.3, "upper_mark_eV": -0.2}, "Tl 6p": {"electrons_per_atom": 0.5, "centre_eV": -2.49, "lower_mark_eV": -5.8, "upper_mark_eV": -0.8}, "Cd 4d": {"electrons_per_atom": 9.9, "centre_eV": -5.65, "lower_mark_eV": -5.9, "upper_mark_eV": -3.4}, "F 2p": {"electrons_per_atom": 5.7, "centre_eV": -2.15, "lower_mark_eV": -3.9, "upper_mark_eV": -1.0}}, "shares_within_0.3_eV_of_the_valence_band_top_percent": {"F 2p": 53, "Tl 6s": 41, "Tl 6p": 3, "Cd 4d": 2, "the rest": 1}, "shares_within_0.3_eV_of_the_conduction_band_bottom_percent": {"Tl 6p": 68, "F 2p": 7, "Tl 6s": 1, "the rest": 24}, "shares_of_the_highest_filled_state_percent": {"Tl 6s": 48, "F 2p": 47, "Tl 6p": 2, "Cd 4d": 2, "the rest": 1}, "shares_of_the_lowest_empty_state_percent": {"Tl 6p": 50, "F 2p": 5, "the rest": 46}}, "structure": {"cell": {"a": 6.883, "b": 11.385, "c": 6.434, "beta": 106.61}, "sites": [["Rb", "4g", 0, 0.3453, 0], ["Tl", "4h", 0, 0.1682, 0.5], ["Cd", "2a", 0, 0, 0], ["F", "4i", 0.1833, 0, 0.7526], ["F", "8j", 0.1894, 0.143, 0.1931]], "relaxed_in": "r²SCAN", "starting_structure": "a calculated one from the Alexandria database"}, "ground_state": {"method": "r²SCAN", "program": "our DFT code", "energy_above_hull_meV_per_atom": 62, "magnetic_order": "none"}, "notes_on_the_results": {"notes": ["The highest energy at which Rb 4p holds most of the states is −8.27 eV, and the next band begins 2.30 eV above that."]}, "run_times": {"this_property": ["Our DFT code, r²SCAN single point with density of states (11 atoms, 100 k-points, 900-point k-mesh for the density of states): 47 s on 16 vCPUs (Intel Xeon)."]}}